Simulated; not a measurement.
{"formula": "HfTi2", "space_group": "P6/mmm", "property": "electric field gradients and quadrupole couplings", "method": {"name": "r²SCAN", "program": "dft", "known_error": "In our tests on 74 crystals, none a known magnet or with a U, 83 quadrupole couplings lay typically 10% from the measured ones, but small ones can be far off, and in four salts with nearly degenerate d orbitals Fe's Mössbauer splittings were mostly 1.6 to 3 times too large."}, "notes": ["The gradients are for atoms at rest. Vzz is the tensor's principal value of largest size. A coupling is the size of eQVzz/h, for the isotope's tabulated quadrupole moment Q (Stone, IAEA, INDC(NDS)-0833, 2021).", "Spin–orbit coupling is left out, which can move the gradients at and beside Hf. In our tests it moved some heavy elements' by next to nothing, and Bi's in Bi₂Se₃ by over half.", "The gradients are those of the magnetic state, whose order, uneven filling of the orbitals or slight distortion can give a site a gradient or an asymmetry that the structure's symmetry forbids. Where it makes a site's atoms differ, the largest is given. An NQR line leaves out the hyperfine field of that order, which would split it."], "caution": "Some of these results are doubtful; see the notes after them.", "structure": {"cell": {"a": 4.738, "c": 2.954}, "sites": [["Hf", "1a", 0, 0, 0], ["Ti", "2d", "1/3", "2/3", 0.5]], "relaxed_in": "r²SCAN", "starting_structure": "a calculated one, made by putting other elements into a structure from the Materials Project or the Crystallography Open Database and relaxing it with the learned potential PET-OMat"}, "values": {"sites": {"Hf": {"Vzz_1e21_V_per_m2": 3.58, "asymmetry": 0.0, "isotope": "177Hf", "quadrupole_coupling_size_MHz": 292, "highest_NQR_line_MHz": 62.5}, "Ti": {"Vzz_1e21_V_per_m2": 0.18, "asymmetry": 0.0, "Vzz_axis": "along c (towards a neighbouring Ti)", "isotope": "49Ti", "quadrupole_coupling_size_MHz": 1.07, "highest_NQR_line_MHz": 0.229}}}, "ground_state": {"method": "r²SCAN", "program": "dft", "energy_above_hull_meV_per_atom": 0, "magnetic_order": "antiferromagnetic"}, "notes_on_the_results": {"notes": ["At Hf, a coarser mesh of k-points may change the gradient by up to a quarter, or by 0.04 × 10²¹ V/m² where it is small.", "The remaining notes are on the crystal's structure and ground state.", "Only some starts reach its moments, and DFT often gives such a metal moments that the real one lacks, so this one's may not be real."]}, "run_times": {"this_property": ["r²SCAN single point with electric field gradients (3 atoms, 21,888 k-points, spin-polarised): 97 s on 16 vCPUs (AMD EPYC).", "r²SCAN single point with electric field gradients (3 atoms, 8,092 k-points, spin-polarised): 2.3 min on 4 vCPUs (AMD EPYC).", "Together these used 35 vCPU-minutes."]}}